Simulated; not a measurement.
{"series": "Core levels after a step on bare W(110): M(NMe₂)₄ dissociates at its bond to NMe₂", "what_changes": "the central atom M", "about": "These values are gathered from the members' own records, and the series may have further members that aren't given here. A pair of members is compared in the methods that have both. The methods disagree on it if two put it in opposite orders, each by more than any stated margin, and it's otherwise too close to tell if one is within that margin. Signs are counted likewise. A percentage is null where the mean size is within the margin. Agreement between methods doesn't show that they're right.", "quantities": [{"quantity": "N 1s binding energy from the Fermi level, in eV", "methods_and_checks": ["Plane-wave PAW DFT in VASP 6.6.1, as the difference of total energies with and without a core hole, corrected on a surface for the hole's periodic images. Each functional takes the same structure, which r²SCAN+rVV10 in our DFT code relaxed, mostly from a learned potential's proposal. Each element's binding energies are tied to one measured line, so the functionals' agreement on their size shows little, and it's their changes between members that test them. The runs have a frozen core, and on our test molecules r²SCAN's 2p shifts of Al, Si, P and S were on average 6 to 7% larger than all-electron PySCF's, by up to 0.6 eV, and some metals' were off by as large a share or more. A small shift whose initial- and final-state parts nearly cancel can be off by a larger one. A member with unlike atoms of an element gives the sort that its note names. Unless the quantity names an element, that atom can be of another element from one member to the next, as the one that binds comes first. Outside metals each face has its own zero, its vacuum level, so a change of binding energy between faces includes that of their potentials, and spectra wouldn't show it as it stands. Members can differ in their site and coverage, and their own records have the known errors."], "members": [{"member": "Hf", "note": "1s of N in C2H6N, bonded to 2 C, and to 2 W of the surface; its sort is unchecked against measurements", "r²SCAN": 398.63, "RPBE": 398.68, "PBEsol": 398.84}, {"member": "Ti", "note": "1s of N in C2H6N, bonded to 2 C, and to 2 W of the surface; its sort is unchecked against measurements", "r²SCAN": 398.61, "RPBE": 398.68, "PBEsol": 398.83}], "agreement": {"margin": 0.1, "all methods": {"on_each_member's_sign": {"agree": 2, "disagree": 0}, "on_each_pair's_order": {"agree": 0, "disagree": 0, "too_close_to_tell": 1}}, "RPBE against r²SCAN": {"on_each_member's_sign": {"agree": 2, "disagree": 0}, "on_each_pair's_order": {"agree": 0, "disagree": 0, "too_close_to_tell": 1}, "mean_difference": 0.06, "mean_absolute_difference_as_percent_of_the_mean_size": 0.0, "mean_absolute_difference_in_changes_between_members_as_percent_of_their_mean_size": null}, "PBEsol against r²SCAN": {"on_each_member's_sign": {"agree": 2, "disagree": 0}, "on_each_pair's_order": {"agree": 0, "disagree": 0, "too_close_to_tell": 1}, "mean_difference": 0.215, "mean_absolute_difference_as_percent_of_the_mean_size": 0.1, "mean_absolute_difference_in_changes_between_members_as_percent_of_their_mean_size": null}}}, {"quantity": "C 1s binding energy from the Fermi level, in eV", "methods_and_checks": ["Plane-wave PAW DFT in VASP 6.6.1, as the difference of total energies with and without a core hole, corrected on a surface for the hole's periodic images. Each functional takes the same structure, which r²SCAN+rVV10 in our DFT code relaxed, mostly from a learned potential's proposal. Each element's binding energies are tied to one measured line, so the functionals' agreement on their size shows little, and it's their changes between members that test them. The runs have a frozen core, and on our test molecules r²SCAN's 2p shifts of Al, Si, P and S were on average 6 to 7% larger than all-electron PySCF's, by up to 0.6 eV, and some metals' were off by as large a share or more. A small shift whose initial- and final-state parts nearly cancel can be off by a larger one. A member with unlike atoms of an element gives the sort that its note names. Unless the quantity names an element, that atom can be of another element from one member to the next, as the one that binds comes first. Outside metals each face has its own zero, its vacuum level, so a change of binding energy between faces includes that of their potentials, and spectra wouldn't show it as it stands. Members can differ in their site and coverage, and their own records have the known errors."], "members": [{"member": "Hf", "note": "1s of C in C2H6N, bonded to 3 H and N; its sort is unchecked against measurements", "r²SCAN": 285.36, "RPBE": 285.31, "PBEsol": 285.29}, {"member": "Ti", "note": "1s of C in C2H6N, bonded to 3 H and N; its sort is unchecked against measurements", "r²SCAN": 285.33, "RPBE": 285.3, "PBEsol": 285.28}], "agreement": {"margin": 0.1, "all methods": {"on_each_member's_sign": {"agree": 2, "disagree": 0}, "on_each_pair's_order": {"agree": 0, "disagree": 0, "too_close_to_tell": 1}}, "RPBE against r²SCAN": {"on_each_member's_sign": {"agree": 2, "disagree": 0}, "on_each_pair's_order": {"agree": 0, "disagree": 0, "too_close_to_tell": 1}, "mean_difference": -0.04, "mean_absolute_difference_as_percent_of_the_mean_size": 0.0, "mean_absolute_difference_in_changes_between_members_as_percent_of_their_mean_size": null}, "PBEsol against r²SCAN": {"on_each_member's_sign": {"agree": 2, "disagree": 0}, "on_each_pair's_order": {"agree": 0, "disagree": 0, "too_close_to_tell": 1}, "mean_difference": -0.06, "mean_absolute_difference_as_percent_of_the_mean_size": 0.0, "mean_absolute_difference_in_changes_between_members_as_percent_of_their_mean_size": null}}}, {"quantity": "shift from the substrate's own line, of a surface atom that the species has changed, in eV", "methods_and_checks": ["Plane-wave PAW DFT in VASP 6.6.1, as the difference of total energies with and without a core hole, corrected on a surface for the hole's periodic images. Each functional takes the same structure, which r²SCAN+rVV10 in our DFT code relaxed, mostly from a learned potential's proposal. Each element's binding energies are tied to one measured line, so the functionals' agreement on their size shows little, and it's their changes between members that test them. The runs have a frozen core, and on our test molecules r²SCAN's 2p shifts of Al, Si, P and S were on average 6 to 7% larger than all-electron PySCF's, by up to 0.6 eV, and some metals' were off by as large a share or more. A small shift whose initial- and final-state parts nearly cancel can be off by a larger one. A member with unlike atoms of an element gives the sort that its note names. Unless the quantity names an element, that atom can be of another element from one member to the next, as the one that binds comes first. Outside metals each face has its own zero, its vacuum level, so a change of binding energy between faces includes that of their potentials, and spectra wouldn't show it as it stands. Members can differ in their site and coverage, and their own records have the known errors."], "members": [{"member": "Hf", "note": "4f7/2 of surface W bonded to 10 W, and to N of the species; its sort is unchecked against measurements", "r²SCAN": -0.19, "RPBE": -0.18, "PBEsol": -0.17}, {"member": "Ti", "note": "4f7/2 of surface W bonded to 10 W, and to N of the species; its sort is unchecked against measurements", "r²SCAN": -0.13, "RPBE": -0.13, "PBEsol": -0.12}], "agreement": {"margin": 0.1, "all methods": {"on_each_member's_sign": {"agree": 2, "disagree": 0}, "on_each_pair's_order": {"agree": 0, "disagree": 0, "too_close_to_tell": 1}}, "RPBE against r²SCAN": {"on_each_member's_sign": {"agree": 2, "disagree": 0}, "on_each_pair's_order": {"agree": 0, "disagree": 0, "too_close_to_tell": 1}, "mean_difference": 0.005, "mean_absolute_difference_as_percent_of_the_mean_size": 3.1, "mean_absolute_difference_in_changes_between_members_as_percent_of_their_mean_size": null}, "PBEsol against r²SCAN": {"on_each_member's_sign": {"agree": 2, "disagree": 0}, "on_each_pair's_order": {"agree": 0, "disagree": 0, "too_close_to_tell": 1}, "mean_difference": 0.015, "mean_absolute_difference_as_percent_of_the_mean_size": 9.4, "mean_absolute_difference_in_changes_between_members_as_percent_of_their_mean_size": null}}}]}